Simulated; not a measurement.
{"formula": "Zr2Ta", "space_group": "C2/m", "property": "relaxed structure and formation energy", "method": {"name": "r²SCAN", "program": "dft", "known_error": "On alloys and other crystals with few anions or none in our tests, it missed measured formation enthalpies by 0.05 eV per atom and volumes by 1.5% on average. Its competing phases and elements may have used any of our builds. Put on one zero, their energies agreed within 0.13 meV per atom in nine of ten, but about one magnetic run in fifty ended in another state."}, "notes": ["The values with spin–orbit coupling rest on a further run, with no atom moved. All the others leave it out.", "The hull is built from a list of measured and predicted phases of these elements, in the same method. Most of those were relaxed by a learned potential and then loosely by DFT, which in a few left the potential's cell as it was.", "In our tests the cohesive energies of 22 transition metals missed by 0.4 eV per atom on average, and a compound carries its elements' errors in proportion.", "The states at the Fermi level are averaged over about 0.1 eV.", "A label such as Zr1 counts that element's sites, in the structure's order.", "The formation energy is relative to ω-Zr (lower in r²SCAN than its usual form) and bcc Ta.", "Our list of phases has no other structure of this formula, so none was compared."], "structure": {"cell": {"a": 10.979, "b": 3.492, "c": 7.06, "beta": 106.94}, "sites": [["Zr", "4i", 0.0104, 0, 0.2516], ["Zr", "4i", 0.3143, 0, 0.3757], ["Ta", "4i", 0.3352, 0, 0.9557]], "relaxed_in": "r²SCAN", "before_relaxation": {"source": "a calculated one from the Alexandria database", "space_group": "C2/m", "cell": {"a": 10.94, "b": 3.474, "c": 7.143, "beta": 107.97}, "sites": [["Zr", "4i", 0.0101, 0, 0.2469], ["Zr", "4i", 0.3194, 0, 0.3818], ["Ta", "4i", 0.333, 0, 0.9486]]}}, "values": {"formation_energy_eV_per_atom": 0.102, "energy_above_hull_meV_per_atom": 106, "cohesive_energy_eV_per_atom": 6.34, "band_gap_eV": 0.0, "states_at_fermi_level_per_eV_per_atom": 0.88, "unenhanced_sommerfeld_coefficient_mJ_per_K2_per_mol_of_atoms": 2.08, "density_g_per_cm3": 9.32, "volume_Å3_per_atom": 21.58, "magnetic_order": "none", "formation_energy_with_spin_orbit_eV_per_atom": 0.103, "band_gap_with_spin_orbit_eV": 0.0, "states_at_fermi_level_with_spin_orbit_per_eV_per_atom": 0.88, "dimensions_of_bonding": 3, "is_polar": false, "nearest_neighbours_Å": {"Ta–Ta": 2.76, "Zr–Ta": 2.96}, "neighbours": {"Zr1": "5 Ta (2 at 2.96, 2 at 3.08 and 1 at 3.65 Å) and 9 Zr at 3.09 to 3.58 Å", "Zr2": "3 Ta (2 at 3.00 and 1 at 3.04 Å) and 9 Zr at 3.09 to 3.49 Å", "Ta": "5 Ta (2 at 2.76 and 3 at 3.49 Å) and 8 Zr (7 at 2.96 to 3.08 and 1 at 3.65 Å)"}, "lowest_mixture_of_other_formulas": [{"formula": "Zr", "share_of_atoms": 0.667}, {"formula": "Ta", "space_group": "P-42_1m", "share_of_atoms": 0.333, "formation_energy_eV_per_atom": -0.01, "lies_below_the_elements_reference": true, "structure_is_from": "the Materials Project"}], "energy_above_that_mixture_meV_per_atom": 106}, "notes_on_the_results": {"notes": ["DFT reaches this structure both by itself and after a learned potential has taken the relaxation's first steps. No distortion of lower symmetry was looked for, except any that an order of spins or orbitals brings, so the crystal may be unstable against one.", "No lower state came from starting with parallel or opposed spins."]}, "run_times": {"relaxation_and_ground_state": ["The learned potential PET-MAD, first guess at the structure, which DFT may not use (6 atoms): 16 s on 4 vCPUs (AMD EPYC).", "r²SCAN single point, 17 runs (6 atoms): from 8 s (288 k-points, light settings) to 23 s (240 k-points, spin-polarised, light settings) on 4 vCPUs (AMD EPYC), summing to 4.5 min.", "r²SCAN single point, 2 runs (12 atoms, 144 k-points, spin-polarised, light settings): 11 to 16 s each on 16 vCPUs (AMD EPYC).", "r²SCAN relaxation, 2 runs (6 atoms, 288 k-points): 8 s (2 steps) and 18 s (12 steps) on 16 vCPUs (AMD EPYC).", "r²SCAN relaxation (6 atoms, 120 k-points, 8 steps): 17 s on 4 vCPUs (AMD EPYC).", "r²SCAN single point with band energies (6 atoms, 400 k-points, bands at 451 k-points): 11 s on 16 vCPUs (AMD EPYC).", "r²SCAN single point with density of states (6 atoms, 180 k-points, 1,440-point k-mesh for the density of states): 7 s on 16 vCPUs (AMD EPYC).", "r²SCAN+SOC single point with density of states (6 atoms, 180 k-points, 1,440-point k-mesh for the density of states): 31 s on 16 vCPUs (AMD EPYC).", "Together these used 47 vCPU-minutes."]}}